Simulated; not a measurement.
{"formula": "Sc2S3", "space_group": "P-1", "property": "electric field gradients and quadrupole couplings", "method": {"name": "r²SCAN", "program": "dft", "known_error": "In our tests on 74 crystals, 83 quadrupole couplings of various elements lay typically 10% from the measured ones, and within 25% four times in five, though small ones can be far off."}, "notes": ["The gradients are for atoms at rest. Vzz is the tensor's principal value of largest size. A coupling is the size of eQVzz/h, for the isotope's tabulated quadrupole moment Q (Stone, IAEA, INDC(NDS)-0833, 2021). A site's number counts its element's sites in the structure's order.", "The remaining notes are on the crystal's structure and ground state.", "The gap in r²SCAN is typically 20 to 30% too narrow, by our tests."], "caution": "Some of these results are doubtful; see the notes after them.", "structure": {"cell": {"a": 6.41, "b": 6.409, "c": 12.266, "alpha": 79.98, "beta": 85.02, "gamma": 60.04}, "sites": [["Sc", "1a", 0, 0, 0], ["Sc", "1g", 0, 0.5, 0.5], ["Sc", "2i", 0.3324, 0.3327, 0], ["Sc", "2i", 0.3329, 0.8409, 0.4778], ["Sc", "2i", 0.3349, 0.7474, 0.7531], ["S", "2i", 0.0086, 0.7069, 0.8806], ["S", "2i", 0.0258, 0.1134, 0.6186], ["S", "2i", 0.3214, 0.4858, 0.6185], ["S", "2i", 0.3335, 0.0309, 0.8806], ["S", "2i", 0.343, 0.6171, 0.1213], ["S", "2i", 0.3467, 0.218, 0.3815]], "relaxed_in": "r²SCAN", "starting_structure": "a guess, made by putting other elements into another crystal's structure, and relaxing or resizing it with learned potentials"}, "values": {"sites": {"Sc1": {"Vzz_1e21_V_per_m2": 3.19, "asymmetry": 0.05, "Vzz_axis": "towards a neighbouring S", "isotope": "45Sc", "quadrupole_coupling_size_MHz": 16.9, "highest_NQR_line_MHz": 3.63}, "Sc2": {"Vzz_1e21_V_per_m2": -0.121, "asymmetry": 0.16, "Vzz_axis": "at 46° to its shortest bond (to S)", "isotope": "45Sc", "quadrupole_coupling_size_MHz": 0.644, "highest_NQR_line_MHz": 0.138}, "Sc3": {"Vzz_1e21_V_per_m2": -1.55, "asymmetry": 0.17, "Vzz_axis": "towards a neighbouring S", "isotope": "45Sc", "quadrupole_coupling_size_MHz": 8.22, "highest_NQR_line_MHz": 1.76}, "Sc4": {"Vzz_1e21_V_per_m2": 0.49, "asymmetry": 0.01, "Vzz_axis": "at 62° to its shortest bond (to S)", "isotope": "45Sc", "quadrupole_coupling_size_MHz": 2.62, "highest_NQR_line_MHz": 0.561}, "Sc5": {"Vzz_1e21_V_per_m2": -0.86, "asymmetry": 0.32, "Vzz_axis": "at 45° to its shortest bond (to S)", "isotope": "45Sc", "quadrupole_coupling_size_MHz": 4.56, "highest_NQR_line_MHz": 0.966}, "S1": {"Vzz_1e21_V_per_m2": 1.87, "asymmetry": 0.24, "isotope": "33S", "quadrupole_coupling_size_MHz": 3.13, "highest_NQR_line_MHz": 1.58}, "S2": {"Vzz_1e21_V_per_m2": -1.89, "asymmetry": 0.9, "isotope": "33S", "quadrupole_coupling_size_MHz": 3.17, "highest_NQR_line_MHz": 1.79}, "S3": {"Vzz_1e21_V_per_m2": -1.88, "asymmetry": 0.88, "isotope": "33S", "quadrupole_coupling_size_MHz": 3.16, "highest_NQR_line_MHz": 1.77}, "S4": {"Vzz_1e21_V_per_m2": 1.86, "asymmetry": 0.24, "isotope": "33S", "quadrupole_coupling_size_MHz": 3.12, "highest_NQR_line_MHz": 1.58}, "S5": {"Vzz_1e21_V_per_m2": 1.66, "asymmetry": 0.8, "isotope": "33S", "quadrupole_coupling_size_MHz": 2.78, "highest_NQR_line_MHz": 1.53}, "S6": {"Vzz_1e21_V_per_m2": -1.92, "asymmetry": 0.85, "isotope": "33S", "quadrupole_coupling_size_MHz": 3.22, "highest_NQR_line_MHz": 1.79}}}, "ground_state": {"method": "r²SCAN", "program": "dft", "energy_above_hull_meV_per_atom": 12, "magnetic_order": "none"}, "notes_on_the_results": {"notes": ["Where the asymmetry is near 1, Vzz's sign and axis say little.", "The remaining notes are on the crystal's structure and ground state.", "The crystal lies 12 meV per atom above another structure of this formula, one from the Materials Project in space group Fddd."]}, "run_times": {"this_property": ["r²SCAN single point with electric field gradients (20 atoms, 108 k-points): 11 s on 16 vCPUs (AMD EPYC)."]}}